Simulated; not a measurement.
{"formula": "C10H15ClN4OSZn", "space_group": "P-1", "property": "relaxed structure and formation energy", "method": {"name": "r²SCAN+rVV10", "program": "dft", "known_error": "On molecular and organic crystals with hydrogen in our tests, none with a Hubbard U, it put 14 formation energies 0.1 eV per atom below their measured enthalpies, and made volumes 5% too small, on average. Its competing phases and elements may have used any of our builds. Put on one zero, their energies agreed within 0.13 meV per atom in nine of ten, but about one magnetic run in fifty ended in another state."}, "notes": ["The hull is built from a list of measured and predicted phases of these elements, in the same method. Most of those were relaxed by a learned potential and then loosely by DFT, which in a few left the potential's cell as it was.", "The formation energy leaves out zero-point energy, which matters with so much hydrogen.", "The cohesive energy is relative to free atoms, and not to free molecules.", "An organic compound can lie far above the hull and still keep, since its bonds change only over high barriers.", "The groups are judged by their atoms' distances, and leave out bonds to metals.", "A label such as C1 counts that element's sites, in the structure's order.", "Our list of phases has no other structure of this formula, so none was compared.", "In a crystal of molecules, the gap in r²SCAN+rVV10 was typically 35 to 45% narrower than by G₀W₀ in our tests."], "values": {"formation_energy_eV_per_atom": -0.19, "energy_above_hull_meV_per_atom": 229, "cohesive_energy_eV_per_atom": 4.44, "band_gap_eV": 2.08, "gap_is_direct": false, "least_direct_gap_eV": 2.13, "density_g_per_cm3": 1.77, "volume_Å3_per_atom": 9.65, "magnetic_order": "none", "covalent_groups_of_non_metals_per_formula_unit": {"C9H11N4S": 1, "CH4O": 1}, "dimensions_of_bonding": 0, "is_polar": false, "nearest_neighbours_Å": {"O–H": 1.01, "C–H": 1.08, "C–N": 1.29, "N–N": 1.33, "C–S": 1.72, "Zn–O": 2.04, "Zn–Cl": 2.28}, "neighbours": {"Zn": "1 O at 2.04 Å, 2 N at 2.12 and 2.15 Å, 1 Cl at 2.28 Å and 1 S at 2.38 Å [distorted ZnON₂ClS square pyramid]", "C1, C3 and C4": "1 H at 1.08 to 1.09 Å and 2 C at 1.39 Å (C–C–C 119°)", "C2 and C6": "1 H at 1.09 Å, 1 N at 1.29 to 1.33 Å and 1 C at 1.39 to 1.45 Å (N–C–C 117 to 122°)", "C5": "1 N at 1.35 Å and 2 C at 1.39 and 1.45 Å", "C7": "2 N at 1.34 and 1.36 Å (116° apart) and 1 S at 1.72 Å", "C8 and C9": "3 H at 1.09 to 1.10 Å and 1 N at 1.46 Å", "C10": "3 H at 1.09 Å and 1 O at 1.43 Å", "O": "1 H at 1.01 Å, 1 C at 1.43 Å and 1 Zn at 2.04 Å (C–O–Zn 122°)", "N1": "2 C at 1.33 and 1.35 Å (119° apart) and 1 Zn at 2.15 Å", "N2": "1 C at 1.29 Å, 1 N at 1.33 Å (C–N–N 120°) and 1 Zn at 2.12 Å", "N3": "1 N at 1.33 Å and 1 C at 1.36 Å (N–N–C 114°)", "N4": "3 C (1 at 1.34 and 2 at 1.46 Å)", "H1, H2, H3, H4, H5, H6, H7, H8, H9, H10, H11, H13, H14 and H15": "1 C at 1.08 to 1.10 Å", "H12": "1 O at 1.01 Å, facing 1 N at 1.65 Å (O–H···N 174°)", "S": "1 C at 1.72 Å and 1 Zn at 2.38 Å (C–S–Zn 97°)", "Cl": "1 Zn at 2.28 Å"}, "lowest_mixture_of_other_formulas": [{"formula": "C", "share_of_atoms": 0.303}, {"formula": "NH3", "space_group": "P2_13", "share_of_atoms": 0.242, "formation_energy_eV_per_atom": -0.365, "structure_is_from": "the Materials Project"}, {"formula": "NH3·H2O", "space_group": "Pbca", "share_of_atoms": 0.212, "formation_energy_eV_per_atom": -0.675}, {"formula": "NH4Cl", "space_group": "P-43m", "share_of_atoms": 0.182, "formation_energy_eV_per_atom": -0.706, "structure_is_from": "the Materials Project"}, {"formula": "ZnS", "space_group": "F-43m", "share_of_atoms": 0.061, "formation_energy_eV_per_atom": -0.973, "structure_is_from": "the Materials Project"}], "energy_above_that_mixture_meV_per_atom": 229}, "structure": {"cell": {"a": 7.306, "b": 9.525, "c": 9.582, "alpha": 103.35, "beta": 95.37, "gamma": 98.12}, "sites": [["Zn", "2i", 0.2351, 0.391, 0.1701], ["C", "2i", 0.0967, 0.8265, 0.3618], ["C", "2i", 0.1141, 0.6794, 0.3368], ["C", "2i", 0.1239, 0.8979, 0.2522], ["C", "2i", 0.1671, 0.8199, 0.1216], ["C", "2i", 0.1867, 0.6738, 0.1061], ["C", "2i", 0.235, 0.5865, 0.974], ["C", "2i", 0.3189, 0.2309, 0.8677], ["C", "2i", 0.3651, 0.1801, 0.6122], ["C", "2i", 0.3764, 0.9888, 0.7488], ["C", "2i", 0.4082, 0.6008, 0.6338], ["O", "2i", 0.4879, 0.4814, 0.2907], ["N", "2i", 0.1606, 0.6057, 0.2134], ["N", "2i", 0.2585, 0.4544, 0.9731], ["N", "2i", 0.3032, 0.3677, 0.8552], ["N", "2i", 0.3503, 0.1372, 0.7477], ["H", "2i", 0.0593, 0.8806, 0.465], ["H", "2i", 0.0896, 0.6187, 0.418], ["H", "2i", 0.1095, 1.0122, 0.2666], ["H", "2i", 0.186, 0.8711, 0.0328], ["H", "2i", 0.2476, 0.6325, 0.8809], ["H", "2i", 0.2434, 0.9196, 0.749], ["H", "2i", 0.2739, 0.2584, 0.5998], ["H", "2i", 0.2833, 0.5299, 0.5698], ["H", "2i", 0.3232, 0.0827, 0.5233], ["H", "2i", 0.3679, 0.6932, 0.7084], ["H", "2i", 0.4709, 0.988, 0.8435], ["H", "2i", 0.4263, 0.459, 0.7592], ["H", "2i", 0.4364, 0.9438, 0.6517], ["H", "2i", 0.5084, 0.2286, 0.6073], ["H", "2i", 0.4969, 0.6412, 0.5616], ["S", "2i", 0.2987, 0.1704, 0.0224], ["Cl", "2i", 0.0639, 0.3013, 0.3271]], "relaxed_in": "r²SCAN+rVV10", "before_relaxation": {"source": "a measured one from the Crystallography Open Database", "space_group": "P-1", "cell": {"a": 7.523, "b": 9.567, "c": 9.781, "alpha": 101.59, "beta": 94.61, "gamma": 97.95}, "sites": [["Zn", "2i", 0.2392, 0.3838, 0.172], ["C", "2i", 0.0988, 0.8153, 0.3529], ["C", "2i", 0.1189, 0.6714, 0.3321], ["C", "2i", 0.1252, 0.887, 0.2466], ["C", "2i", 0.1697, 0.8125, 0.12], ["C", "2i", 0.1906, 0.6695, 0.1076], ["C", "2i", 0.2384, 0.5835, 0.9784], ["C", "2i", 0.3173, 0.2332, 0.873], ["C", "2i", 0.3632, 0.1884, 0.6244], ["C", "2i", 0.3694, 0.9937, 0.7553], ["C", "2i", 0.4083, 0.6077, 0.6385], ["O", "2i", 0.4889, 0.4673, 0.2811], ["N", "2i", 0.1651, 0.5991, 0.2125], ["N", "2i", 0.2613, 0.4535, 0.9788], ["N", "2i", 0.3057, 0.3698, 0.8605], ["N", "2i", 0.3483, 0.1427, 0.7566], ["H", "2i", 0.0677, 0.8629, 0.4382], ["H", "2i", 0.0994, 0.6231, 0.4044], ["H", "2i", 0.1135, 0.9842, 0.2589], ["H", "2i", 0.1851, 0.8579, 0.0452], ["H", "2i", 0.2517, 0.6219, 0.899], ["H", "2i", 0.2526, 0.9349, 0.7418], ["H", "2i", 0.2858, 0.259, 0.6174], ["H", "2i", 0.3196, 0.5395, 0.5733], ["H", "2i", 0.3276, 0.1063, 0.5478], ["H", "2i", 0.3489, 0.6731, 0.7], ["H", "2i", 0.4319, 0.9885, 0.8432], ["H", "2i", 0.438, 0.475, 0.753], ["H", "2i", 0.4376, 0.9594, 0.6802], ["H", "2i", 0.4859, 0.2298, 0.6206], ["H", "2i", 0.4869, 0.6611, 0.5879], ["S", "2i", 0.2929, 0.1683, 0.0234], ["Cl", "2i", 0.0722, 0.2955, 0.328]]}}, "measured": ["Measured at 296 K: a = 7.523 Å, b = 9.567 Å, c = 9.781 Å, α = 101.59°, β = 94.61° and γ = 97.95° (Jiang et al., Dalton Transactions, 2023; COD 7712704). The relaxed volume is 6.2% smaller. In the measured cell, the relaxed fractional coordinates put every atom but H within 0.15 Å of its measured place, and every H within 0.31 Å. A measured place of H is often rough, above all where it was found with X-rays, which hardly see H and put it too near the atom that it is bonded to."], "notes_on_the_results": {"notes": ["DFT reaches this structure both by itself and after a learned potential has taken the relaxation's first steps. No distortion of lower symmetry was looked for, except any that an order of spins or orbitals brings, so the crystal may be unstable against one.", "Its volume ends 6% smaller than in the measured structure from which it began. The calculation leaves out thermal and zero-point expansion.", "The strongest bonds, judged by their lengths, form separate ZnC₁₀ON₄H₁₅SCl groups, and the shortest contact between those is N–H at 1.65 Å. Between atoms other than H it is O–N at 2.66 Å.", "The formation energy is relative to hcp Zn, graphite, O₂ molecules, N₂ molecules, H₂ molecules, orthorhombic S₈ and Cl₂ molecules.", "No moments survive from a start with parallel spins.", "The band gap is indirect, from the zone-boundary point k = (0, 0, 0.5) to the zone-boundary point k = (0.5, −0.5, 0). The least direct gap lies at a point near k = (0.15, 0.16, 0.27). Here k is in the reciprocal axes of the conventional cell."]}, "run_times": {"relaxation_and_ground_state": ["The learned potential PET-MAD, first guess at the structure, which DFT may not use (66 atoms): 48 s on 4 vCPUs (AMD EPYC).", "r²SCAN+rVV10 single point, 2 runs (66 atoms, 18 k-points, spin-polarised): 26 to 40 s each on 16 vCPUs (Intel Xeon).", "r²SCAN+rVV10 relaxation, 3 runs (66 atoms): from 24 s (60 k-points, 2 steps) to 63 s (18 k-points, 15 steps) on 16 vCPUs (Intel Xeon), summing to 2.1 min.", "r²SCAN+rVV10 single point with band energies, 3 runs (66 atoms, 18 k-points): from 12 s (bands at 44 k-points) to 38 s (bands at 78 k-points) on 16 vCPUs, summing to 65 s.", "Together these used 72 vCPU-minutes."]}}